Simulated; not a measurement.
{"formula": "TiB", "space_group": "Cmcm", "property": "relaxed structure and formation energy", "method": {"name": "r²SCAN", "program": "dft", "known_error": "On alloys and other crystals with few anions or none in our tests, it missed measured formation enthalpies by 0.05 eV per atom and volumes by 1.5% on average. Its competing phases and elements may have used one too. Put on one zero, their energies agreed within 0.13 meV per atom in nine of ten, but about one magnetic run in fifty ended in another state."}, "notes": ["A learned potential took the relaxation's first steps, and DFT finished it. No distortion of lower symmetry was looked for, except any that an order of spins or orbitals brings, so the crystal may be unstable against one.", "The hull is built from a list of measured and predicted phases of these elements, in the same method. Most of those were relaxed by a learned potential and then loosely by DFT, which in a few left the potential's cell as it was.", "In our tests the cohesive energies of 22 transition metals missed by 0.4 eV per atom on average, and a compound carries its elements' errors in proportion.", "The states at the Fermi level are averaged over about 0.1 eV."], "values": {"formation_energy_eV_per_atom": -0.888, "energy_above_hull_meV_per_atom": 0, "cohesive_energy_eV_per_atom": 6.33, "band_gap_eV": 0.0, "states_at_fermi_level_per_eV_per_atom": 0.46, "unenhanced_sommerfeld_coefficient_mJ_per_K2_per_mol_of_atoms": 1.09, "density_g_per_cm3": 4.6, "volume_Å3_per_atom": 10.58, "magnetic_order": "none", "dimensions_of_bonding": 3, "is_polar": false, "nearest_neighbours_Å": {"B–B": 1.82, "Ti–B": 2.35}, "neighbours": {"Ti": "7 B (4 at 2.35, 2 at 2.37 and 1 at 2.52 Å) and 10 Ti (6 at 2.87, 2 at 3.05 and 2 at 3.28 Å)", "B": "2 B at 1.82 Å (114° apart) and 7 Ti (4 at 2.35, 2 at 2.37 and 1 at 2.52 Å)"}, "lowest_mixture_of_other_formulas": [{"formula": "Ti5B6", "space_group": "Cmmm", "share_of_atoms": 0.917, "formation_energy_eV_per_atom": -0.953, "structure_is_from": "Alexandria"}, {"formula": "Ti", "share_of_atoms": 0.083}], "energy_above_that_mixture_meV_per_atom": -14}, "measured": ["Measured on TiB (Pnma): Sommerfeld coefficient 1.48 mJ/(K²·mol of atoms).", "Measured on TiB (Pnma): band gap 0 eV (a metal, no gap).", "Measured on TiB (Pnma): cohesive energy 279 kcal/mol (298 K).", "Measured on TiB (Pnma): cohesive energy 279 kcal/mol, or 6.05 eV per atom (298 K).", "Measured on TiB (Pnma): density 4.5 g/cm³.", "Measured on TiB (Pnma): density 4.56 g/cm³.", "Measured on TiB (Pnma): formation enthalpy -160 kJ/mol (298 K).", "Measured on TiB (orthorhombic, Pnma): formation enthalpy -160.2 kJ/mol (298 K).", "Measured on TiB (Pnma): formation enthalpy -38.3 kcal/mol (298 K, high-temperature equilibrium).", "Measured on TiB (Pnma): volume 10.67 Å³/atom (diffraction)."], "structure": {"cell": {"a": 3.279, "b": 8.469, "c": 3.048}, "sites": [["Ti", "4c", 0, 0.1438, 0.25], ["B", "4c", 0, 0.4415, 0.25]], "relaxed_in": "r²SCAN", "before_relaxation": {"source": "a calculated one from the Alexandria database", "space_group": "Cmcm", "cell": {"a": 3.286, "b": 8.495, "c": 3.052}, "sites": [["Ti", "4c", 0, 0.1441, 0.25], ["B", "4c", 0, 0.4419, 0.25]]}}, "notes_on_the_results": {"notes": ["The formation energy is relative to ω-Ti (lower in r²SCAN than its usual form) and α-rhombohedral B.", "Another structure of this formula, a measured one (COD 9008946) in space group Pnma, lies 5 meV per atom below the crystal, which counts as a tie, and has nearly the same volume.", "No lower state came from starting with parallel or opposed spins."]}, "run_times": {"relaxation_and_ground_state": ["The learned potential PET-MAD, first guess at the structure, which DFT may not use (4 atoms): 14 s on 4 vCPUs (Intel Xeon).", "r²SCAN single point, 10 runs: from 5 s (4 atoms, 200 k-points, spin-polarised) to 11 s (4 atoms, 864 k-points, spin-polarised, light settings) on 4 vCPUs (AMD EPYC), summing to 80 s.", "r²SCAN single point, 2 runs (8 atoms, spin-polarised, light settings): 5 s (480 k-points) and 8 s (486 k-points) on 16 vCPUs (AMD EPYC).", "r²SCAN relaxation (4 atoms, 864 k-points, 6 steps): 10 s on 4 vCPUs (AMD EPYC).", "r²SCAN relaxation (4 atoms, 4,800 k-points, 7 steps): 16 s on 16 vCPUs (AMD EPYC).", "r²SCAN single point with band energies (4 atoms, 1,056 k-points, bands at 748 k-points): 10 s on 4 vCPUs (AMD EPYC).", "Together these used 15 vCPU-minutes."]}}